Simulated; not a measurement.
{"formula": "Zn2SiS4", "space_group": "I-42m", "property": "refractive index and optical absorption", "method": {"name": "r²SCAN by independent particles, moved to HSE06's gap, without excitons, local fields, phonons or spin–orbit coupling", "program": "dft", "known_error": "In our tests on 54 crystals with direct gaps over 1.2 eV, it missed the refractive index measured below the gap by 3% on average, while Abbe numbers were about a quarter too high, and absorption near the edge was often only half the measured."}, "notes": ["The remaining notes are on the crystal's structure and ground state.", "The gap in r²SCAN is typically 20 to 30% too narrow, by our tests."], "values": {"refractive_index_at_long_wavelengths": 2.26, "electronic_permittivity": 5.12, "refractive_index_at_589_nm": 2.34, "refractive_index_at_589_nm_by_polarisation": {"across c": 2.35, "along c": 2.33}, "birefringence_at_long_wavelengths": 0.017, "birefringence_at_589_nm": 0.014, "abbe_number": 22, "onset_of_direct_absorption_at_1_per_μm_eV": 4.39, "onset_above_band_gap_eV": 0.28, "onset_of_direct_absorption_at_10_per_μm_eV": 4.92, "direct_absorption_at_589_nm_per_μm": 0, "efficiency_of_an_ideal_solar_cell_0.5_μm_thick_by_direct_absorption_percent": 0.0}, "structure": {"cell": {"a": 5.47, "c": 9.676}, "sites": [["Zn", "4d", 0, 0.5, 0.25], ["Si", "2a", 0, 0, 0], ["S", "8i", 0.2352, 0.2352, 0.1146]], "relaxed_in": "r²SCAN", "starting_structure": "a calculated one, made by putting other elements into a structure from the Materials Project or the Crystallography Open Database and relaxing it with the learned potential PET-OMat"}, "ground_state": {"method": "r²SCAN", "program": "dft", "energy_above_hull_meV_per_atom": 5, "magnetic_order": "none"}, "notes_on_the_results": {"notes": ["Every transition is moved up by 0.65 eV, which makes the least direct gap 4.38 eV, as in HSE06. The band gap in HSE06 is 4.11 eV, and without phonons nothing is absorbed between the two.", "The transition across r²SCAN's least direct gap, at Γ, is allowed: its Kane energy 2|p|²/m is 9.82 eV, as a mean over polarisations (10 across c and 9.4 along c). That is summed over the 3 transitions within about 0.03 eV of the lowest.", "The polarisations' onsets lie close together: their spread, from where one reaches 1 per μm to where all do, is 0.01 eV.", "Up to 11 eV, the mean ε₂, smoothed, has a peak of 11 at 6.8 eV.", "The onsets share the error of HSE06's gap. In our tests on crystals other than halides to which it gave 4 to 6 eV, HSE06 missed 14 measured band gaps by 0.4 eV on average, nearly always too narrow, and 28 edges of absorption by as much, either way."]}, "run_times": {"this_property": ["HSE06 single point with band energies (7 atoms, 32 k-points, bands at 4 k-points): 9 s on 16 vCPUs (AMD EPYC).", "r²SCAN single point with independent-particle optics, 2 runs (7 atoms, 5×5×5 k-mesh): 9 s (1 k-point for the optics, 16 empty bands) and 41 s (29 empty bands) on 4 vCPUs (AMD EPYC).", "Together these used 5.7 vCPU-minutes."]}}